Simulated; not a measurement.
{"material": "A free film of antipolar orthorhombic (Pbca) ZrO2 with (011) faces, 8 layers of cations thick, at its crystal's own lattice, with 6 × (H2O taken up) on each face of the cell", "series": ["A free film of antipolar orthorhombic (Pbca) ZrO2 with (011) faces, 8 layers of cations thick, at its crystal's own lattice, with both faces ended alike. What changes is the ending.", "A free film of a compound in the phase antipolar orthorhombic (Pbca) with (011) faces, 8 layers of cations thick, at its crystal's own lattice, with 6 × (H2O taken up) on each face of the cell. What changes is the compound.", "A free film of antipolar orthorhombic (Pbca) ZrO2 with (011) faces, 8 layers of cations thick, at its crystal's own lattice, with n × (H2O taken up) on each face of the cell. What changes is the number n."], "method": "Plane-wave PAW DFT in VASP 6.6.1, with static nuclei and a 600 eV cutoff, on a neutral periodic film of Zr32O76H24 with 14 Å of vacuum and a dipole correction. It was cut from the crystal's r²SCAN+rVV10 structure (indexed on a cell of 10.068, 5.263 and 5.085 Å at 90.0°, 90.0° and 90.0°), with a face of 7.318 × 10.068 Å at 90.0°. Energies are on a 1×1 k-mesh that is shifted off Γ. Levels are on a 2×2 one with Γ, which can miss a band's edge, and so are HSE06's energies, as differences from r²SCAN+rVV10's. One-shot HSE06 is HSE06's energy and levels on r²SCAN+rVV10's orbitals, without self-consistency. There is no vibrational energy, substrate or electrode. The learned potential PET-MAD, with an electrostatic term of ours, relaxed 2129 arrangements of a face on 3 cuts of the crystal, with the inside held, and then 96 whole films. It also relaxed 8 starts made from the forms that like films take at another thickness or strain, in a smaller cell or in a like compound. With steps from PET-MAD, r²SCAN+rVV10 relaxed 9 structures, and this is the lowest that keeps the phase. The others ended +0.07, +0.07, +0.08, +0.12, +0.16, +0.28, +0.38 and +0.39 eV from it. No larger cell was searched, and no other phase unless this film or a like one fell into it. Every atom was free, with no symmetry. The other functionals' values are single points on that structure and on its crystal's. By our own marks, a film keeps its phase if at most a twentieth of its middle layers' bonds break, as few are new, and as vectors they lie within 0.35 Å of the crystal's on average. A bond that moves by over 1.2 Å counts as broken.", "known_errors": ["r²SCAN+rVV10's adsorption energies of water, with no vibrations, against 10 heats measured on oxides' powders: 39% off on average (our mark is 25%), and 10 are too large in size; the changes between them are 59% off (mark 50%), and 26 of 33 go the right way. This missed our marks.", "r²SCAN+rVV10's adsorption energies of water and ammonia, with no vibrations, against 6 from thermal desorption off single faces of TiO2 and MgO: 24% off on average (our mark is 25%), and 5 are too large in size; the changes between them are 40% off (mark 50%), and 6 of 6 go the right way. This met our marks.", "r²SCAN+rVV10's surface energies with water, against 7 measured on powders: 62% off on average (our mark is 25%), and 0 are too large in size; the changes between them are 92% off (mark 50%), and 13 of 17 go the right way. This missed our marks.", "The crystals' ionisation energies in HSE06, one-shot or self-consistent, against 9 from photoemission on oxides and GaN: 7% off on average (our mark is 10%), and 3 are too large in size; the changes between them are 71% off (mark 50%), and 24 of 27 go the right way. This missed our marks.", "A search with twice the effort, from another seed, found a lower form, by over 0.02 J/m², in 3 of 34 films with an ending or moved ions that keep their phase. The largest gain was 0.09 J/m², or 8% of their mean surface energy.", "The records give the forms so found, but a film with no such start may have missed as much.", "With hydrogen on the faces, the levels depend on which of several nearly tied arrangements is lowest. In 33 of our first 94 watered films with several forms, those within 0.1 eV of each other differed by over 0.5 eV in the vacuum's step, and by up to 1.9 eV, or 30% of an ionisation energy.", "In PBEsol, Quantum ESPRESSO's energies for each area differ from VASP's by 1.1% on average, in 82 of our bare films.", "On average over the 319 of our bare ZrO2 films that had both, one-shot HSE06 differs from self-consistent HSE06 by 0.2% in the energy for each area, +0.05 eV (+0.6%) in the ionisation energy and +0.12 eV (+2.4%) in the gap."], "doubts": ["It was cut through a plane of cations, which left at least one face grooved or stepped, with its outer plane only partly filled. Its layers here are equal groups of cations in order of their heights as cut, and one may span two planes."], "thickness_at_the_crystal's_density_nm": 1.46, "r²SCAN+rVV10_phase": "Of the 154 bonds that its middle has as cut, it has broken 0, and it has made 0 new. As vectors they lie 0.05 Å from the crystal's. The coordination there is 6.8. So it keeps its phase.", "energies": {"about": "The film's energy over that of its crystal and the gases, for the area of its two faces, so it's their mean. The cell takes up 12 H2O, as free molecules at 0 K.", "surface_energy_J_per_m2": {"r²SCAN+rVV10": -0.111, "r²SCAN": -0.179, "PBEsol": -0.23, "LDA": -0.483, "one-shot HSE06": -0.083}, "the_compound's_usual_phase": "monoclinic (P2₁/c)", "the_film's_energy_over_that_phase's_crystal_and_the_gases_meV_per_cation": {"r²SCAN+rVV10": -10.8, "r²SCAN": -11.7, "PBEsol": -25.1, "LDA": -112.5, "one-shot HSE06": 30.7}, "its_own_crystal's_part_of_that_meV_per_cation": {"r²SCAN+rVV10": 21.0, "r²SCAN": 39.8, "PBEsol": 41.0, "LDA": 26.4, "one-shot HSE06": 54.5}, "coverage": "8.14 × (H2O taken up) per nm²", "energy_of_the_change_from_the_bare_film_eV": {"for": "each (H2O taken up)", "r²SCAN+rVV10": -1.467, "r²SCAN": -1.317, "PBEsol": -1.286, "LDA": -1.676, "one-shot HSE06": -1.147, "methods_agree_on_the_sign": "yes"}}, "r²SCAN+rVV10_stress": {"about": "The film's stress beyond its crystal's, as the mean of its two faces. It's positive where a face would shrink, and x is along the cell's first axis.", "surface_stress_N_per_m": {"xx": 1.08, "yy": 0.14, "xy": 0.01}}, "levels_eV": {"the_top's_vacuum_over_the_bottom's": {"r²SCAN+rVV10": 0.0, "r²SCAN": 0.0, "PBEsol": 0.0, "LDA": 0.0}, "about_the_edges": "Against the vacuum beside each face. The film's own edges are its last filled and first empty levels, wherever in the film they lie. The crystal's edges are those of the bulk, placed by the mean potential at the middle layers' cations, so they leave out surface states and confinement.", "the_film's_own_edges": {"r²SCAN+rVV10": {"top": {"ionisation_energy": 5.82, "electron_affinity": 1.43}, "bottom": {"ionisation_energy": 5.83, "electron_affinity": 1.43}, "gap": 4.39}, "one-shot HSE06": {"top": {"ionisation_energy": 6.59, "electron_affinity": 0.97}, "bottom": {"ionisation_energy": 6.59, "electron_affinity": 0.98}, "gap": 5.61}}, "the_crystal's_edges": {"r²SCAN+rVV10": {"top": {"ionisation_energy": 5.78, "electron_affinity": 1.48}, "bottom": {"ionisation_energy": 5.78, "electron_affinity": 1.48}, "gap": 4.3}, "one-shot HSE06": {"top": {"ionisation_energy": 6.53, "electron_affinity": 1.02}, "bottom": {"ionisation_energy": 6.53, "electron_affinity": 1.02}, "gap": 5.51}}, "change_in_the_crystal's_ionisation_energy_from_the_bare_film_as_the_faces'_mean": {"r²SCAN+rVV10": -1.29, "one-shot HSE06": -1.29, "methods_agree_on_the_sign": "yes"}}, "r²SCAN+rVV10_structure": {"about": "Coordinations are Hoppe's effective ones, with their weighted bond lengths. An anion's charge is Bader's, with its hydrogens'. A face's anions are those down to 1.2 Å under its outer layer of cations.", "space_group_within_0.05_A": "P2_1", "its_cut_leaves_two_like_faces": true, "the_crystal": {"coordination": 6.8, "bond_A": 2.151, "bader_charge_e": 2.68, "anions": ["8 O on 3 cations at 2.12 Å, -1.33 e", "8 O on 4 cations at 2.19 Å, -1.35 e"]}, "layers_of_cations_from_the_top": {"coordination": [6.5, 6.8, 6.8, 6.8, 6.8, 6.8, 6.8, 6.5], "bond_A": [2.14, 2.152, 2.148, 2.149, 2.149, 2.148, 2.152, 2.14], "bader_charge_e": [2.68, 2.68, 2.68, 2.68, 2.68, 2.68, 2.68, 2.68]}, "each_face's_anions_and_any_foreign_ones_inside": {"top": ["6 O on 3 cations at 2.13 Å, -1.31 e", "2 O on 4 cations at 2.17 Å, -1.35 e", "3 OH on 1 cation at 2.13 Å, -0.70 e", "3 OH on 2 cations at 2.19 Å, -0.71 e", "3 OH2 on 1 cation at 2.33 Å, +0.00 e"], "bottom": ["6 O on 3 cations at 2.13 Å, -1.31 e", "2 O on 4 cations at 2.17 Å, -1.35 e", "3 OH on 1 cation at 2.14 Å, -0.70 e", "3 OH on 2 cations at 2.19 Å, -0.71 e", "3 OH2 on 1 cation at 2.33 Å, +0.00 e"]}, "cell_A": [[7.318, 0.0, 0.0], [0.0, 10.068, 0.0], [0.0, 0.0, 33.8]], "fractional_positions": {"H": "0.2350 0.2955 0.7936; 0.7455 0.3570 0.7925; 0.9553 0.3890 0.7813; 0.5381 0.1896 0.7458; 0.1285 0.6747 0.7412; 0.9868 0.2141 0.7402; 0.9589 0.9729 0.7396; 0.3594 0.9983 0.7241; 0.5799 0.7253 0.7231; 0.0954 0.8686 0.7189; 0.5319 0.9133 0.7116; 0.8243 0.8079 0.6801; 0.1587 0.3073 0.3198; 0.4492 0.4135 0.2884; 0.8855 0.3685 0.2813; 0.4017 0.2256 0.2769; 0.6217 0.4985 0.2759; 0.0236 0.4720 0.2606; 0.9944 0.7143 0.2597; 0.8500 0.1753 0.2590; 0.4436 0.6900 0.2542; 0.0258 0.8895 0.2187; 0.2356 0.8578 0.2074; 0.7464 0.7959 0.2064", "O": "0.8234 0.4170 0.7781; 0.1599 0.3373 0.7739; 0.5319 0.2855 0.7466; 0.0631 0.9676 0.7223; 0.8987 0.2052 0.7189; 0.4894 0.0072 0.7189; 0.1437 0.7196 0.7163; 0.5101 0.5114 0.7162; 0.0191 0.4695 0.7138; 0.5882 0.7716 0.6981; 0.2719 0.2128 0.6904; 0.7709 0.5287 0.6644; 0.6479 0.2888 0.6644; 0.2713 0.4782 0.6626; 0.7538 0.0268 0.6597; 0.9133 0.7947 0.6587; 0.2505 0.9919 0.6570; 0.2711 0.7151 0.6376; 0.0130 0.2843 0.6356; 0.6301 0.7150 0.6099; 0.5084 0.9779 0.6084; 0.3915 0.2149 0.6082; 0.5058 0.4793 0.6082; 0.0016 0.5205 0.6080; 0.0051 0.0241 0.6074; 0.0045 0.7894 0.5811; 0.7523 0.2131 0.5805; 0.2557 0.5239 0.5563; 0.7562 0.4795 0.5557; 0.1248 0.2910 0.5544; 0.3765 0.7914 0.5536; 0.2440 0.0246 0.5525; 0.7404 0.9800 0.5524; 0.7464 0.7126 0.5274; 0.4930 0.2923 0.5272; 0.9951 0.9786 0.5011; 0.4966 0.0254 0.5002; 0.1170 0.7114 0.5001; 0.8638 0.2114 0.4999; 0.4846 0.5253 0.4997; 0.9861 0.4784 0.4989; 0.4881 0.7924 0.4728; 0.2348 0.2126 0.4725; 0.2407 0.4802 0.4476; 0.7370 0.5249 0.4474; 0.6053 0.2914 0.4464; 0.8568 0.7911 0.4456; 0.2251 0.9795 0.4443; 0.7255 0.0237 0.4436; 0.2289 0.7132 0.4195; 0.9767 0.2894 0.4188; 0.9760 0.5241 0.3925; 0.9798 0.0207 0.3920; 0.4755 0.9796 0.3918; 0.5892 0.7151 0.3918; 0.4727 0.4780 0.3916; 0.3509 0.2151 0.3901; 0.9682 0.7845 0.3644; 0.7102 0.2151 0.3624; 0.7305 0.4922 0.3430; 0.0686 0.2947 0.3411; 0.2273 0.5272 0.3403; 0.7101 0.9782 0.3374; 0.2106 0.0287 0.3356; 0.3337 0.7891 0.3356; 0.7094 0.7130 0.3096; 0.3928 0.2719 0.3019; 0.9624 0.9700 0.2862; 0.8346 0.2198 0.2839; 0.4714 0.0119 0.2837; 0.0824 0.7055 0.2811; 0.4917 0.5074 0.2811; 0.9188 0.4674 0.2778; 0.4496 0.7859 0.2534; 0.8216 0.8377 0.2262; 0.1577 0.9175 0.2219", "Zr": "0.2878 0.3811 0.7193; 0.7493 0.3915 0.7125; 0.0412 0.6083 0.6674; 0.0236 0.1079 0.6664; 0.4982 0.6154 0.6592; 0.4921 0.1115 0.6578; 0.7755 0.3829 0.6127; 0.7715 0.8920 0.6105; 0.2397 0.3839 0.6048; 0.2357 0.8865 0.6046; 0.5199 0.6183 0.5586; 0.5142 0.1173 0.5573; 0.9837 0.6163 0.5506; 0.9798 0.1175 0.5501; 0.2578 0.3861 0.5043; 0.2598 0.8860 0.5033; 0.7213 0.3862 0.4966; 0.7232 0.8862 0.4957; 0.0012 0.6174 0.4498; 0.9977 0.1163 0.4493; 0.4668 0.6174 0.4426; 0.4615 0.1185 0.4414; 0.7452 0.3866 0.3955; 0.7418 0.8839 0.3952; 0.2095 0.3922 0.3894; 0.2060 0.8831 0.3873; 0.4889 0.6117 0.3422; 0.4834 0.1156 0.3408; 0.9575 0.6081 0.3336; 0.9403 0.1085 0.3326; 0.2321 0.8916 0.2875; 0.6937 0.8815 0.2807"}}, "run_times": ["a crystal's r²SCAN+rVV10 relaxation in VASP, with steps from PET-MAD, 2 runs (12 to 24 atoms): 274 to 554 s each on 16 vCPUs (AMD EPYC).", "a search of the faces with the learned potential PET-MAD, 10 runs (96 to 132 atoms): 301 to 1,431 s each on 16 vCPUs (AMD EPYC, Intel Xeon).", "a film's r²SCAN+rVV10 relaxation in VASP, with steps from PET-MAD, 6 runs (96 atoms): 824 to 1,864 s each on 16 vCPUs (AMD EPYC, Intel Xeon).", "a film's r²SCAN+rVV10 relaxation in VASP, with steps from PET-MAD, 9 runs (132 atoms): 884 to 1,927 s each on 32 vCPUs (AMD EPYC, Intel Xeon).", "relaxations with the learned potential PET-MAD, 6 runs (96 to 132 atoms): 48 to 140 s each on 8 vCPUs (AMD EPYC, Intel Xeon).", "a film's single points in VASP, in r²SCAN+rVV10, r²SCAN, PBEsol and the LDA, with Bader's charges by critic2 (132 atoms): 2,129 s on 32 vCPUs (AMD EPYC).", "a film's one-shot HSE06 single point in VASP, after one in r²SCAN+rVV10, 2 runs (96 to 132 atoms): 2,903 to 4,342 s each on 32 vCPUs (AMD EPYC).", "a crystal's single points in VASP, in r²SCAN+rVV10, r²SCAN, PBEsol and the LDA, with Bader's charges by critic2 (24 atoms): 344 s on 8 vCPUs (Intel Xeon).", "a crystal's one-shot HSE06 single point in VASP, after one in r²SCAN+rVV10, 2 runs (24 atoms): 330 to 662 s each on 16 vCPUs (AMD EPYC).", "a crystal's single points in VASP, in r²SCAN+rVV10, r²SCAN, PBEsol and the LDA, with Bader's charges by critic2, 2 runs (12 to 24 atoms): 179 to 523 s each on 16 vCPUs (AMD EPYC).", "a crystal's one-shot HSE06 single point in VASP, after one in r²SCAN+rVV10 (12 atoms): 197 s on 8 vCPUs (AMD EPYC).", "a film's single points in VASP, in r²SCAN+rVV10, r²SCAN, PBEsol and the LDA, with Bader's charges by critic2 (96 atoms): 1,949 s on 16 vCPUs (AMD EPYC).", "a molecule's r²SCAN+rVV10 relaxation in VASP, and its single points in the other functionals (3 atoms): 457 s on 16 vCPUs (AMD EPYC)."]}